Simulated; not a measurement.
{"formula": "CsCu4Se3", "space_group": "P4/mmm", "property": "optical response and colour of a metal", "method": {"name": "r²SCAN", "program": "dft", "known_error": "In our tests on 21 metals, its reflectance near 633 nm missed the measured one by 4 percentage points in the median, but by 19 to 28 in copper, TiN and AuAl₂, and in an earlier test by 38 in VN."}, "notes": ["The spectrum is that of independent particles, without local fields or spin–orbit coupling. The free electrons' damping isn't calculated, but taken as 0.1 eV. The transitions between bands are smeared by 0.1 eV, and their lifetimes, which would smooth peaks and dips, are left out.", "A reflectance is a flat surface's at normal incidence, and the colour is that of its mirror reflection in daylight. They and ε are means over polarisations. The film is free-standing and has that mean ε, and the sunlight is AM1.5G. The sphere is far smaller than the wavelength, and a value for a range is a mean over photon energy. The dip is the lowest clear local minimum from 390 to 750 nm, and its place is only rough.", "r²SCAN puts the filled d bands of Cu too high, so any transitions from them begin too low, in a true metal by some tenths of an eV.", "The lowest plasmon is taken as the first energy at which ε₁ rises through zero with an ε₂ under 2, or under 5 if that zero is sharp. The strongest peak of energy loss can lie far higher."], "values": {"unscreened_plasma_energy_of_free_electrons_eV": 2.11, "least_unscreened_plasma_energy_over_polarisations_eV": 0.88, "polarisation_of_plasmon_and_onset": "across c", "lowest_plasmon_eV": 0.99, "interband_onset_eV": null, "width_of_clear_window_above_plasmon_eV": 0.4, "reflectance_percent": {"450 nm": 21, "550 nm": 23, "633 nm": 17, "650 nm": 17}, "permittivity_at_633_nm": {"ε1": 5.5, "ε2": 1.5}, "dip_in_reflectance": {"wavelength_nm": 660, "reflectance_percent": 17}, "interband_ε2": {"0.5 eV": 4.9, "0.75 eV": 2.3, "1 eV": 2.7, "1.25 eV": 1.6, "1.5 eV": 2.7, "2 eV": 1.4, "3 eV": 2.6, "5 eV": 7.1}, "colour_CIELAB": {"L*": 53, "a*": -4, "b*": 0, "C*": 4}, "sunlight_absorbed_by_an_opaque_piece_percent": 75, "daylight_through_a_10_nm_film_percent": 72, "width_of_hyperbolic_range_eV": 0.07, "absorption_of_a_small_sphere_in_water_um2_per_um3": {"400 to 700 nm": 5.8, "700 to 1350 nm": 5.8}, "mean_interband_ε2_from_800_to_2500_nm": 2.4}, "structure": {"cell": {"a": 4.067, "c": 10.21}, "sites": [["Cs", "1a", 0, 0, 0], ["Cu", "4i", 0, 0.5, 0.3505], ["Se", "1b", 0, 0, 0.5], ["Se", "2h", 0.5, 0.5, 0.2229]], "relaxed_in": "r²SCAN", "starting_structure": "a calculated one from the Materials Project"}, "ground_state": {"method": "r²SCAN", "program": "dft", "energy_above_hull_meV_per_atom": 20, "magnetic_order": "none"}, "notes_on_the_results": {"notes": ["The free electrons' plasma energy is 2.11 eV (2.5 across c and 0.9 along c). The plasmon is given for light polarised across c, where the crystal conducts best. With the transitions between bands, the lowest plasmon lies at 0.99 eV, where that polarisation's ε₁ rises through zero and ε₂, with the free electrons' part, is 1.1. By axis, the lowest plasmons are: 0.99 eV across c and none under 8 eV (a zero at 0.56 eV is too damped) along c.", "Up to 8 eV, the mean ε₂ of the transitions between bands has local peaks of 3.1 at 1.6 eV, 3.2 at 2.4 eV, 7.6 at 4.8 eV and 8.9 at 7.0 eV. For light polarised across c, the ε₂ of the transitions between bands is already over 1 at 0.3 eV, the lowest energy that is looked at, so no onset is given. But it falls under 1 higher up. Counting only energies below 5 eV, it stays there longest from 0.67 eV, and that stretch ends at 1.39 eV. It stays under 1 from the plasmon up to 1.39 eV, which is a clear window of 0.40 eV.", "Between 0.5 and 5 eV, a small sphere of it in water absorbs with its most prominent peak at 0.84 eV, where its cross-section for each volume is 34 μm² per μm³ and ε is −3.3 + 1.8i for the polarisation that absorbs most. The sphere's plasmon needs ε₁ near −3.5 and a small ε₂.", "From 0.71 eV to 0.78 eV the crystal is hyperbolic: ε₁ is negative for one polarisation and positive for another, and in both larger in size than ε₂. The loss matters least at 0.73 eV, where ε is −7.1 + 2.4i across c and 5.5 + 5.3i along c. Its lower end is set by the positive ε₁, and just beyond it ε is 4.9 + 5.0i along c. Its upper end is set by the positive ε₁, and just beyond it ε is 6.0 + 6.0i along c."]}, "run_times": {"this_property": ["r²SCAN single point with independent-particle optics (8 atoms, 384 k-points, 49 empty bands): 15 min on 4 vCPUs (AMD EPYC)."]}}